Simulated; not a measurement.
{"formula": "SrZnO2", "space_group": "Pnma", "property": "doping limits", "method": {"name": "r²SCAN supercells of the charged native defects, at one k-point, corrected for their size, and set against HSE06's band edges, with the energies of some that come near setting a limit from a larger supercell of 192 atoms", "program": "VASP 6.6.1, with our DFT code for the band edges and the permittivity, and pydefect 0.10.1 for the correction", "known_error": "Where two crystals' limits differed by 0.75 eV or more, the one with the lower value had reached the higher measured carrier density in 26 of 26 p-type pairs, mostly against three oxides, and 36 of 47 n-type ones, and in wide gaps the limits can be too hopeful by 0.7 eV or more."}, "notes": ["The limits are from vacancies of Sr, Zn and O; interstitial Sr, Zn and O; the antisites O on Sr, O on Zn, Sr on O and Zn on O. Net charges are in brackets, with any spin. With its electrons paired, each is taken at its usual charges, or, if it has none, at growing charges of both signs, up to one that is too great for it, and beyond 4 only as far as its ions' full charges lead. Unpaired electrons are tried where one of those states has a level for them. A listed state needn't be the defect's stable one anywhere in the gap, and at a high charge may include carriers that the host traps beside it. The supercell has 96 atoms, and its images lie 11.6 Å apart. There, at one mean-value k-point, away from Γ, VASP relaxed 91 defect structures with PBEsol, and then, with r²SCAN, each defect's best at each charge that it held. A relaxation stops, often at its first step in the second functional, once it is predicted to gain under 4 meV more in the first or 8 meV in the second, and that gain is counted. One that runs out of steps may have up to 50 meV left. The size correction (after Kumagai and Oba) uses a static permittivity of 12.0 to 15.2 by axis.", "A limit is the Fermi level at which the first of these native defects costs nothing, and says nothing of whether a dopant dissolves or is shallow.", "The remaining notes are on the crystal's structure and ground state.", "The gap in r²SCAN is typically 20 to 30% too narrow, by our tests."], "caution": "Some of these results are doubtful; see the notes after them.", "structure": {"cell": {"a": 5.818, "b": 3.337, "c": 11.331}, "sites": [["Sr", "4c", 0.1924, 0.25, 0.131], ["Zn", "4c", 0.2934, 0.25, 0.8688], ["O", "4c", 0.0489, 0.25, 0.7418], ["O", "4c", 0.2619, 0.25, 0.4585]], "relaxed_in": "r²SCAN", "starting_structure": "a measured one from the Crystallography Open Database"}, "values": {"host_band_gap_eV": 3.85, "p_type_limit_above_valence_band_eV": 0.34, "n_type_limit_below_conduction_band_eV": 0.13, "growth_for_these_limits": "the best for each doping"}, "ground_state": {"method": "r²SCAN", "program": "our DFT code", "energy_above_hull_meV_per_atom": 0, "magnetic_order": "none"}, "notes_on_the_results": {"notes": ["Aligned by the mean electrostatic potential, HSE06's valence-band top lies 0.82 eV below r²SCAN's, and its conduction-band bottom 0.24 eV above r²SCAN's, whose gap is 2.78 eV with the supercell's settings. The chemical potentials are bounded by the crystal's competing phases, calculated in our DFT code with r²SCAN at 0 K, and by O₂ at 1000 K and 1 bar, with free energies from CODATA and the NIST-JANAF tables. Any lower form of its own formula is ignored.", "With r²SCAN, VASP also relaxed the defects that come within 0.2 eV of setting a limit in a larger supercell, of 192 atoms whose images lie 15.1 Å apart, and corrected them likewise. That changed their energies by −0.05 eV for the O vacancy (2+), +0.03 eV for the Zn vacancy (2−) and −0.07 eV for the Sr vacancy (2−). The results include those changes, while the structures and the other defects' energies are the first cell's. The first cell alone gave a p-type limit of 0.32 eV and an n-type limit of 0.14 eV. In our tests, doubling the cell once more moved such defects' pinning levels by 0.03 eV on average, either way, and by 0.16 at most.", "p-type limit: 0.34 eV, counted from the valence-band top into the gap. With the Fermi level there, the O vacancy (2+) costs nothing. This is in the growth that favours p-type doping most, with chemical potentials, counted from the elements at 0 K, of −4.82 eV for Sr, −2.27 eV for Zn and −1.10 eV for O, in equilibrium with O₂ gas at 1000 K and 1 bar and solid Sr₂ZnO₃ (structure by analogy).", "In that growth, with the Fermi level at the valence-band top, the formation energies, in the order in which the donors would pin it, are −0.69 eV for the O vacancy (2+), 0.33 eV for Zn on O (4+), 0.44 eV for interstitial Zn (2+), 1.44 eV for Sr on O (4+), 2.22 eV for Zn on O (3+, spin 1/2), 3.51 eV for Sr on O (3+, spin 1/2), 2.56 eV for interstitial Sr (2+), 2.84 eV for Zn on O (2+), 1.56 eV for the O vacancy (+, spin 1/2), 6.09 eV for Sr on O (2+), 3.57 eV for O on Zn (+, spin 1/2), 3.93 eV for interstitial Zn (+, spin 1/2) and 5.66 eV for Zn on O (+, spin 1/2). Around the O vacancy (2+), its 2 nearest Zn (at first 1.94 to 2.02 Å away) move by 0.3 to 0.7 Å outwards.", "n-type limit: 0.13 eV, counted from the conduction-band bottom into the gap. With the Fermi level there, the Sr vacancy (2−) and the Zn vacancy (2−) cost nothing. This is in the growth that favours n-type doping most, with chemical potentials, counted from the elements at 0 K, of −2.69 eV for Sr, −0.03 eV for Zn and −3.29 eV for O, in equilibrium with solid Sr₄Zn₅₁ from the Materials Project.", "In that growth, with the Fermi level at the conduction-band bottom, the formation energies, in the order in which the acceptors would pin it, are −0.26 eV for the Sr vacancy (2−), −0.26 eV for the Zn vacancy (2−), 1.43 eV for O on Zn (4−), 1.47 eV for O on Sr (4−), 1.29 eV for interstitial O (2−), 2.60 eV for O on Zn (3−, spin 1/2), 2.67 eV for O on Sr (3−, spin 1/2), 5.06 eV for Zn on O (3−, spin 1/2), 3.73 eV for O on Sr (2−), 3.79 eV for O on Zn (2−), 4.34 eV for Zn on O (2−), 2.76 eV for interstitial O (−, spin 1/2), 3.05 eV for the Zn vacancy (−, spin 1/2), 3.31 eV for the Sr vacancy (−, spin 1/2), 4.18 eV for Zn on O (−, spin 1/2), 5.88 eV for O on Zn (−, spin 1/2) and 7.16 eV for O on Sr (−, spin 1/2). Where a defect costs more at a greater charge, by these energies it never takes that charge with the Fermi level in the gap. Around the Sr vacancy (2−), its 7 nearest O (at first 2.57 to 2.70 Å away) move about 0.2 Å outwards, and its nearest Zn (at first 3.03 Å away) moves about 0.2 Å inwards.", "HSE06 often falls short in a gap this wide. DD-RSH-CAM, a hybrid whose exact exchange follows the crystal's screening in r²SCAN, puts the band edges 5.3 eV apart, by our DFT code and without spin–orbit coupling. In oxides that is often 0.5 eV or more too wide. With its edges in place of HSE06's, the same defects would give a p-type limit of 1.44 eV and an n-type limit of 0.50 eV. In our tests on four oxides and nitrides, published n-type limits lay within about 0.2 eV of DD-RSH-CAM's, and three p-type ones between the two hybrids'.", "O on Sr (2+), O on Sr (+) and O on Zn (2+) are left out, since each doesn't hold that charge here, and takes electrons from the valence band or from distant atoms. Sr on O (2−), Sr on O (−) and Zn on O (4−) are left out, since each doesn't hold that charge here, and gives electrons to the conduction band or to distant atoms. Whether a defect holds a charge was tested only in PBEsol or r²SCAN, so a state that is left out might be held with the Fermi level between r²SCAN's band edge and HSE06's. Both limits lie beyond r²SCAN's own band edges, so such a state could pin the Fermi level sooner. A hole or an electron in a wide orbital that is made of a band's own states is taken to move with that band's edge from r²SCAN to HSE06. The formation energies above include that change, which is 0.82 eV for the Sr vacancy (−, spin 1/2), 0.82 eV for the Zn vacancy (−, spin 1/2) and 0.82 eV for O on Sr (−, spin 1/2).", "The remaining notes are on the crystal's structure and ground state.", "Learned potentials relaxed some other structures of this formula and put them higher, and DFT didn't calculate them, so one may still be lower."]}, "run_times": {"this_property": ["Our DFT code, r²SCAN single point (16 atoms, 40 k-points): 11 s on 4 vCPUs (Intel Xeon 6975P-C).", "Our DFT code, HSE06 single point with band energies (16 atoms, 40 k-points, bands at 3 k-points): 47 s on 16 vCPUs (AMD EPYC 9R45).", "Our DFT code, r²SCAN single point with band energies (16 atoms, 135 k-points, bands at 4 k-points): 17 s on 4 vCPUs (Intel Xeon 6975P-C).", "Our DFT code, r²SCAN DFPT Γ-point phonons, permittivity and Born charges with their ground state (16 atoms, 64 k-points, further k-points of its own for the field's response): 5 s on one H100 GPU.", "pydefect, finite-size charge corrections, 125 runs: 2 to 3 s each on 4 vCPUs (Intel Xeon), summing to 4.3 min.", "Our DFT code, r²SCAN DFPT permittivity and Born charges with their ground state (16 atoms, 64 k-points, further k-points of its own for the field's response): 50 s on 4 vCPUs (Intel Xeon Platinum 8488C).", "Our DFT code, RPA@r²SCAN dielectric matrix at one q-point with its ground state (16 atoms, 4 k-points, 918 empty bands, 150 eV screening cutoff): 22 s on 16 vCPUs (AMD EPYC).", "Our DFT code, DD-RSH-CAM single point (16 atoms, 40 k-points): 1.7 min on 16 vCPUs (Intel Xeon).", "Our DFT code, DD-RSH-CAM's screened stand-in single point with band energies (16 atoms, 40 k-points, bands at 3 k-points): 51 s on 16 vCPUs (AMD EPYC).", "Its runs, timed or not, include those on the perfect crystal, and any on an element, but not those behind its hull of competing phases."]}}